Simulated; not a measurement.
{"formula": "BaFe3(CO3)4", "space_group": "R3", "property": "altermagnetism and spin splitting", "method": {"name": "r²SCAN+U (U = 2.5 eV on Fe)", "program": "dft", "known_error": "Its classing of a given order agreed with a second analysis for all 137 antiferromagnets in our tests, so it is as sure as the calculated order and structure."}, "notes": ["These values belong to the calculated collinear order, which may well not be the real one, and another order would have others.", "The remaining notes are on the crystal's structure and ground state.", "In our tests on oxides, the gap in r²SCAN with a U missed measured ones by 0.5 eV on average, and was about as often too wide as too narrow.", "r²SCAN+U can choose the wrong magnetic order, or give one to a crystal that really has none.", "With a U, an order of the d orbitals can distort a crystal far more than it really does."], "caution": "The crystal's structure or ground state is in some doubt; see the notes after the results.", "values": {"is_altermagnet": false, "largest_spin_moment_within_a_sphere_μB": 3.47}, "structure": {"cell": {"a": 9.743, "c": 8.266}, "sites": [["Ba", "3a", 0, 0, 0], ["Fe", "9b", 0.0087, 0.55, 0.0281], ["C", "3a", 0, 0, 0.5325], ["C", "9b", 0.1227, 0.3401, 0.8643], ["O", "9b", 0.0033, 0.1936, 0.2234], ["O", "9b", 0.0121, 0.5918, 0.5425], ["O", "9b", 0.1135, 0.4362, 0.4961], ["O", "9b", 0.1335, 0.1318, 0.5331]], "relaxed_in": "r²SCAN+U (U = 2.5 eV on Fe)", "starting_structure": "a calculated one from the Alexandria database"}, "ground_state": {"method": "r²SCAN+U", "program": "dft", "energy_above_hull_meV_per_atom": 46, "magnetic_order": "antiferromagnetic"}, "notes_on_the_results": {"notes": ["In the calculated order, spins are parallel out to 3.43 Å, and opposed in 2/3 of the Fe–Fe pairs at 4.52 Å and in 2/3 at 4.81 Å. The real crystal's pattern can be another.", "It isn't an altermagnet, since a translation takes one spin's atoms to the other's, which makes the two spins' bands the same at every k-point. None of the orders that were searched is one.", "The remaining notes are on the crystal's structure and ground state.", "The crystal's relaxation began in space group R32 with 20 atoms in the primitive cell, and didn't keep that symmetry."]}}